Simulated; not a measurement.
{"formula": "TiTa3Mn4", "space_group": "P4/mmm", "property": "Bader charges", "method": {"name": "r²SCAN, with Bader's analysis of the density", "program": "our DFT code", "known_error": "In our tests on over 100 crystals, our DFT code's and VASP's mean charges of an element differed by 0.01 e in the median, and by about 0.3 e at most, in perchlorates, where our DFT code's match a calculation with all the electrons."}, "notes": ["Sites are numbered by element in the order of the structure's list, and are given only where an element's atoms differ by 0.05 e or more.", "A Bader charge is not an oxidation state: in a salt it's usually smaller, and in an alloy it also counts how the atoms share the space.", "Our own script averages the atoms' charges, and gives any maximum of the density on a bond between two like atoms of a non-metal or metalloid to those atoms.", "Electrons between the atoms, as in an electride, count as an atom's unless the density has a maximum there.", "The values leave out spin–orbit coupling."], "caution": "The crystal's structure or ground state is in some doubt; see the notes after the results.", "values": {"mean_charges_e": {"Ti": 1.23, "Ta": 0.7, "Mn": -0.83}, "charges_of_unlike_sites_e": {"Mn1": -0.94, "Mn2": -0.73}, "mean_basin_volumes_Å3": {"Ti": 9.9, "Ta": 14.5, "Mn": 14.4}}, "structure": {"cell": {"a": 3.03, "c": 12.092}, "sites": [["Ti", "1a", 0, 0, 0], ["Ta", "1b", 0, 0, 0.5], ["Ta", "2g", 0, 0, 0.2464], ["Mn", "2h", 0.5, 0.5, 0.1241], ["Mn", "2h", 0.5, 0.5, 0.3747]], "relaxed_in": "r²SCAN", "starting_structure": "a calculated one from the Alexandria database"}, "ground_state": {"method": "r²SCAN", "program": "our DFT code", "energy_above_hull_meV_per_atom": 13, "magnetic_order": "ferrimagnetic", "kind_of_order_is_decided_in_this_method": false}, "notes_on_the_results": {"notes": ["The remaining notes are on the crystal's structure and ground state.", "The magnetic order is undecided, since the lowest states are too close to rank with confidence. DFT often gives a metal weak moments that the real one lacks, so this one's may not be real."]}, "run_times": {"this_property": ["Our DFT code, r²SCAN single point with Bader charges (8 atoms, 784 k-points, spin-polarised): 1.7 min on 4 vCPUs (AMD EPYC)."]}}